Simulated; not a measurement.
{"formula": "RbBiCl4", "space_group": "C2/c", "property": "effective masses", "method": {"name": "r²SCAN+rVV10 without spin–orbit coupling or phonons, as the bare bands' conductivity masses, averaged over each edge's carriers at 300 K", "program": "The DFT code and BoltzTraP2 26.3.1"}, "notes": ["A carrier's mass is the harmonic mean over directions.", "The distance to the next band is the least at one k-point, among the states within 0.1 eV of the edge.", "Spin–orbit coupling on its heavy atoms can change the masses markedly.", "Values are capped at 50 mₑ. A heavier mass is only rough, and the interpolation's noise can make it far too light.", "Coordinates of k are in the reciprocal axes of the conventional cell.", "The remaining notes are on the crystal's structure and ground state.", "Without spin–orbit coupling, the gap in r²SCAN+rVV10 of a compound of Pb, Bi or Po can be far wider than the real one, as it is in PbTe and Bi₂Te₃.", "With spin–orbit coupling a gap in r²SCAN+rVV10 is usually too narrow, so it needn't be nearer the real one than the gap without."], "caution": "Some of these results are doubtful; see the notes after them.", "structure": {"cell": {"a": 7.214, "b": 18.798, "c": 6.163, "beta": 101.88}, "sites": [["Rb", "4e", 0, 0.1829, 0.25], ["Bi", "4e", 0, 0.4278, 0.25], ["Cl", "8f", 0.2185, 0.4525, 0.6582], ["Cl", "8f", 0.2389, 0.3294, 0.1853]], "relaxed_in": "r²SCAN+rVV10", "starting_structure": "a calculated one from the Open Quantum Materials Database"}, "values": {"electron_mass_mₑ": 4.1, "electron_masses_by_direction_mₑ": {"at 16° from the normal to the bc plane": 1.7, "at 16° from c": 6.6, "along b": "over 50"}, "electron_density_of_states_mass_mₑ": 5.8, "effective_density_of_conduction_states_at_300_K_per_cm3": 3.5e+20, "conduction_bottom_at": "zone-boundary point k = (0.5, 0.5, 0)", "distance_to_the_next_conduction_band_eV": 0.06, "hole_mass_mₑ": 2.6, "hole_masses_by_direction_mₑ": {"at 2° from [10−1]": 1.9, "at 7° from [101]": 2.5, "along b": 4.7}, "hole_density_of_states_mass_mₑ": 3.7, "effective_density_of_valence_states_at_300_K_per_cm3": 1.8e+20, "valence_top_at": "near k = (0.56, 0, −0.05)", "distance_to_the_next_valence_band_eV": 0.14}, "ground_state": {"method": "r²SCAN+rVV10", "program": "dft", "energy_above_hull_meV_per_atom": 51, "magnetic_order": "none"}, "notes_on_the_results": {"notes": ["The conduction band comes within 0.02 eV of its bottom at a point near k = (0.56, 0, −0.05) too.", "Electrons, whose edge lies at the zone-boundary point k = (0.5, 0.5, 0): 1.74 mₑ at 16° from the normal to the bc plane, 6.61 at 16° from c and 120 along b, with a harmonic mean of 4.09. Their band comes within 0.02 eV of that edge at a point near k = (0.56, 0, −0.05), where the gap counts as direct. Their density-of-states mass, with all bands and valleys, is 5.78 mₑ. At the edge's own wavevector, the next band lies 0.17 eV higher. Among the states within 0.1 eV of the edge, that vertical distance falls to about 0.06 eV.", "The remaining notes are on the crystal's structure and ground state.", "The crystal's relaxation moved far from the starting structure."], "on_the_method": {"known_error": "We have no test on bands as narrow as its electrons', whose masses depend strongly on the functional, and whose real carriers often hop as small polarons."}}, "run_times": {"this_property": ["r²SCAN+rVV10 single point with band energies, 5 runs (12 atoms, 24 k-points): from 6 s (bands at 185 k-points) to 30 s (bands at 320 k-points) on 16 vCPUs, summing to 73 s.", "r²SCAN+rVV10 single point with band energies (12 atoms, 24 k-points, bands at 1 k-point): 17 s on 4 vCPUs (Intel Xeon).", "BoltzTraP2, band interpolation and Boltzmann transport (12 atoms, 6 bands, 465 irreducible k-points): 3 s on 4 vCPUs (AMD EPYC).", "Together these used 21 vCPU-minutes."]}}